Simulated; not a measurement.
{"formula": "ThP2O7", "space_group": "Pa-3", "property": "electric field gradients and quadrupole couplings", "method": {"name": "r²SCAN", "program": "dft", "known_error": "In our tests on 74 crystals, 83 quadrupole couplings of various elements lay typically 10% from the measured ones, and within 25% four times in five, though small ones can be far off."}, "notes": ["The gradients are for atoms at rest. Vzz is the tensor's principal value of largest size. A coupling is the size of eQVzz/h, for the isotope's tabulated quadrupole moment Q (Stone, IAEA, INDC(NDS)-0833, 2021). A site's number counts its element's sites in the structure's order.", "Spin–orbit coupling is left out, which can move the gradients at and beside Th. In our tests it moved some heavy elements' by next to nothing, and Bi's in Bi₂Se₃ by over half.", "We haven't compared a gradient at Th with measurement, so the known error doesn't cover it.", "The remaining notes are on the crystal's structure and ground state.", "A real form can lie above another if it is made at high pressure or temperature. DFT can also misrank two forms, as r²SCAN puts rutile above anatase, and hcp Co above bcc.", "The gap in r²SCAN is typically 20 to 30% too narrow, by our tests."], "structure": {"cell": {"a": 8.983}, "sites": [["Th", "4a", 0, 0, 0], ["P", "8c", 0.3988, 0.3988, 0.3988], ["O", "4b", 0.5, 0.5, 0.5], ["O", "24d", 0.0557, 0.7392, 0.4291]], "relaxed_in": "r²SCAN", "starting_structure": "a calculated one from the Materials Project"}, "values": {"sites": {"Th": {"Vzz_1e21_V_per_m2": 3.97, "asymmetry": 0.0, "isotope": "229Th", "quadrupole_coupling_size_MHz": 299, "highest_NQR_line_MHz": 89.6}, "P": {"Vzz_1e21_V_per_m2": 5.77, "asymmetry": 0.0}, "O1": {"Vzz_1e21_V_per_m2": 16.1, "asymmetry": 0.0, "Vzz_axis": "along ⟨111⟩ (towards a neighbouring P)", "isotope": "17O", "quadrupole_coupling_size_MHz": 9.94, "highest_NQR_line_MHz": 2.98}, "O2": {"Vzz_1e21_V_per_m2": 9.09, "asymmetry": 0.05, "Vzz_axis": "towards a neighbouring P", "isotope": "17O", "quadrupole_coupling_size_MHz": 5.62, "highest_NQR_line_MHz": 1.69}}}, "ground_state": {"method": "r²SCAN", "program": "dft", "energy_above_hull_meV_per_atom": 19, "magnetic_order": "none"}, "notes_on_the_results": {"notes": ["By Löwdin's projections, O1's p orbital along the axis of Vzz holds 1.49 electrons, and the two across it 1.85 each on average; O2's p orbital along the axis of Vzz holds 1.53 electrons, and the two across it 1.77 each on average. These counts move charge from anions to cations, so they compare only between sites with like neighbours, and to about 0.03 electron. In our tests such counts followed large changes of a gradient, but not always those of about 10%.", "The remaining notes are on the crystal's structure and ground state.", "Another structure of this formula, one built by analogy with a form of UP₂O₇, in space group P2_12_12_1, lies 7 meV per atom below the crystal."]}, "run_times": {"this_property": ["r²SCAN single point with electric field gradients (40 atoms, 54 k-points): 11 s on 16 vCPUs (AMD EPYC).", "r²SCAN single point (40 atoms, 54 k-points): 17 s on 16 vCPUs (AMD EPYC).", "Together these used 7.5 vCPU-minutes."]}}